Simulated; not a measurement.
{"material": "amorphous SiO₂/largely crystalline HfO₂ with an oxide layer of Tl, at 3.6×10¹⁴ cations/cm²", "family": "thinner and thicker dipole layers between amorphous silica and largely crystalline hafnia", "design": {"dopant": "Tl", "codopant": null, "share": 50, "cations": 4}, "added_cations_1e14_per_cm2": {"Tl": 3.63}, "method": "Learned potentials made this structure. NEP89 quenched the two films, and PET-MAD relaxed them, and then, with every mass set to 25 u, melted the middle of the stack at 5000 K, held it at 3200 K for 4.5 ps, cooled it to 1400 K in 9 ps and then to 100 K, and relaxed it. r²SCAN at 500 eV (PAW, Γ point, dipole correction) then relaxed it for up to 12 steps, towards 0.12 eV/Å. Atoms tagged 0 stayed where the potentials put them, and those tagged 2 moved as one body. The undoped stacks' and crystalline oxides' values were calculated beforehand in the DFT code, with the same PAW files. A threshold shift is the vacuum step of a blank, which is the same stack with a layer of HfO₂, less this stack's. The blank's layer has as many cations as this one. What HSE06 adds to the blank is taken from a blank with eight. No cell was tested for whether bonds still join the silica to the hafnia.", "check_against_measurements": "At this dose the method failed its check. With La, Al and Y, mean shifts from the blank were 0.165 V off, where predicting no shift gives 0.166, though the three came out in the measured order. From the stack with no layer, which wasn't the check's zero, they were 0.05 V off. The measured values were interpolated or scaled from other doses, and the other elements and quantities are unchecked at this one. No measured shift was compared for Tl.", "limits": "There is no silicon channel, gate metal or fixed charge, and the layer was put at the interface by hand. The potentials have no explicit long-range electrostatics. PET-MAD's energies favour large dipoles more than r²SCAN's do, so it probably exaggerates differences between layers. The slab's free faces can set its gap. The melt's height is fixed by an assumed volume for each oxide, which the added thickness mostly repeats.", "note": "This is one small glass. Its step scatters from glass to glass by 0.6 to 1.2 V, depending on the layer, so only the mean of many is a prediction. A state's shares are as the DFT code divides it among the atoms, and another division would give other shares.", "zero_of_the_shifts": "The blank only adds HfO₂ to HfO₂, which should shift nothing, yet its vacuum step lies 0.21 ± 0.05 V from that of the stack with no layer, for an unknown cause. So the zero of these shifts is unsure by about that much, and those from the blank were mostly more negative than the measured ones.", "threshold_shift_of_all_cells_V": {"mean": -0.675, "standard_error": 0.078, "cells": 127, "mean_from_the_stack_with_no_layer": -0.463}, "r2SCAN": {"vacuum_step_hafnia_less_silica_eV": -0.683, "slab_gap_eV": 3.697, "highest_filled_state_shares": {"O": 0.8, "Si": 0.04, "Hf": 0.0, "Tl": 0.16}, "lowest_empty_state_shares": {"O": 0.35, "Si": 0.02, "Hf": 0.17, "Tl": 0.45}, "threshold_shift_V": -0.714, "largest_force_left_eV_per_angstrom": 0.081, "dopants": {"Tl": {"effective_coordination_number": 3.61, "oxygen_bond_angstrom": 2.662, "share_of_its_oxygens_on_Si": 0.67, "share_of_its_oxygens_on_Hf": 0.53}}, "Si_O_Si_bridges": 45, "oxygens_on_one_Si": 6, "O_O_bonds": 0}, "structure_from_the_learned_potentials": {"cell_angstrom": [10.5, 10.5, 28.0], "elements": "O Si Si Si O O O Si O O O Si Si O Si O Si Si Si O Si O O Si O O O Si Si O O O O O Si O O Si O O Si O O O O Si O O Si O O O O Si O Si O O O Si Si O O Si O O O O O O O O O O O O O O O Hf O O O Hf O O O Hf O O Hf O Hf O O O O Hf O O O Hf O O Hf O O Hf Hf Hf O O O Hf O Hf O O O O O Hf Hf Hf Hf O O O Hf Hf O O Hf O O O Hf Hf Hf O Hf O O O Tl O Tl Tl O Tl", "tags": "001111000001101110010001101001100011101001111100110101001111100011011110122121111112121212212111211222211221211221212212121221111222122211212221111111", "positions_angstrom": [[3.377, 3.662, 5.972], [4.443, 4.417, 6.956], [7.168, 6.562, 9.132], [2.707, 0.025, 12.14], [7.775, 6.87, 12.319], [2.253, 7.275, 11.749], [4.053, 10.207, 8.42], [3.452, 9.07, 7.417], [10.32, 10.194, 5.785], [0.429, 7.787, 7.068], [9.6, 4.135, 7.283], [3.839, 7.056, 11.26], [4.732, 9.902, 9.934], [0.727, 4.237, 5.328], [4.828, 5.546, 13.64], [3.92, 0.222, 11.076], [0.998, 8.186, 11.27], [1.226, 7.245, 8.417], [0.24, 4.218, 8.402], [1.921, 0.775, 15.268], [5.361, 7.169, 6.9], [0.87, 9.965, 8.24], [9.397, 2.346, 5.294], [8.544, 7.99, 11.42], [0.798, 1.364, 9.998], [4.699, 8.564, 6.513], [8.216, 1.769, 10.936], [9.644, 3.925, 5.696], [10.428, 0.563, 8.915], [1.466, 9.701, 11.502], [9.046, 10.394, 9.45], [4.219, 6.012, 6.833], [7.773, 5.666, 7.927], [6.551, 6.678, 5.908], [1.397, 2.373, 11.127], [4.929, 3.284, 10.874], [9.874, 3.736, 9.693], [0.819, 9.331, 6.74], [6.988, 6.904, 17.031], [2.749, 7.837, 8.255], [1.814, 3.294, 6.174], [8.251, 7.563, 9.858], [2.178, 1.555, 12.305], [3.146, 9.805, 13.518], [6.204, 4.9, 12.993], [3.2, 10.271, 15.11], [6.019, 4.172, 6.563], [0.948, 5.666, 8.513], [7.839, 0.208, 10.495], [6.299, 10.449, 9.962], [9.992, 1.498, 7.662], [10.077, 7.9, 11.996], [1.41, 1.772, 5.764], [3.848, 4.09, 10.089], [2.364, 9.515, 6.289], [7.235, 5.285, 6.418], [4.621, 6.896, 12.678], [2.287, 3.542, 10.478], [0.628, 7.868, 9.756], [9.182, 3.117, 11.035], [7.209, 5.392, 11.848], [4.112, 3.984, 8.48], [5.928, 7.349, 8.428], [10.37, 1.303, 6.08], [6.642, 5.62, 10.345], [0.032, 2.848, 11.921], [1.483, 3.366, 7.772], [8.031, 9.535, 11.647], [4.481, 8.356, 10.483], [8.372, 4.272, 11.796], [3.789, 5.726, 10.375], [8.346, 4.826, 5.301], [10.38, 4.345, 16.989], [3.381, 5.427, 20.888], [10.38, 0.176, 20.885], [5.009, 9.331, 18.469], [6.88, 7.954, 20.698], [3.269, 4.284, 16.96], [3.289, 6.754, 17.102], [3.332, 8.162, 18.493], [5.104, 4.088, 18.687], [1.616, 4.08, 18.89], [1.511, 1.562, 19.0], [10.381, 3.953, 22.274], [10.272, 9.616, 17.025], [8.629, 2.659, 22.645], [6.948, 4.422, 17.007], [1.631, 1.29, 21.168], [5.255, 1.599, 19.034], [5.13, 7.912, 22.653], [3.381, 3.952, 22.271], [5.147, 6.818, 18.942], [5.132, 1.289, 21.168], [1.663, 9.315, 18.73], [2.867, 9.321, 16.43], [8.608, 9.322, 18.912], [3.379, 2.701, 20.684], [8.644, 0.279, 17.505], [6.994, 1.638, 17.06], [1.634, 5.1, 22.704], [3.381, 0.174, 20.882], [8.631, 6.545, 21.185], [1.63, 2.659, 22.638], [5.146, 5.983, 15.152], [1.504, 0.316, 17.294], [8.631, 10.356, 22.702], [10.382, 5.429, 20.892], [6.849, 8.202, 18.538], [10.38, 9.209, 22.28], [1.613, 5.502, 17.475], [4.755, 0.174, 15.327], [5.131, 2.658, 22.64], [10.373, 2.704, 20.687], [8.64, 5.548, 17.462], [5.131, 5.098, 22.703], [10.372, 8.206, 18.558], [10.372, 7.956, 20.699], [8.628, 7.913, 22.66], [10.289, 1.609, 17.019], [6.879, 2.702, 20.685], [8.617, 6.807, 19.047], [8.63, 1.292, 21.17], [6.873, 3.024, 18.562], [5.133, 6.541, 21.181], [6.882, 3.951, 22.273], [8.657, 1.57, 19.058], [3.587, 4.556, 13.482], [10.374, 6.807, 17.1], [5.324, 0.449, 17.256], [3.381, 9.208, 22.277], [6.883, 5.428, 20.89], [1.632, 10.354, 22.699], [10.376, 2.952, 18.578], [5.13, 10.354, 22.7], [1.628, 7.913, 22.652], [8.633, 5.1, 22.706], [5.108, 5.555, 17.185], [3.387, 2.929, 18.556], [6.881, 9.207, 22.279], [1.604, 6.797, 19.057], [1.631, 6.542, 21.182], [6.882, 0.174, 20.885], [3.378, 7.952, 20.696], [8.652, 4.107, 18.881], [0.434, 2.625, 14.719], [7.008, 9.632, 16.972], [6.539, 8.322, 14.698], [1.661, 5.682, 13.974], [3.419, 1.34, 17.344], [5.178, 2.336, 12.921]]}, "structure_after_r2SCAN": {"cell_angstrom": [10.5, 10.5, 28.0], "elements": "O Si Si Si O O O Si O O O Si Si O Si O Si Si Si O Si O O Si O O O Si Si O O O O O Si O O Si O O Si O O O O Si O O Si O O O O Si O Si O O O Si Si O O Si O O O O O O O O O O O O O O O Hf O O O Hf O O O Hf O O Hf O Hf O O O O Hf O O O Hf O O Hf O O Hf Hf Hf O O O Hf O Hf O O O O O Hf Hf Hf Hf O O O Hf Hf O O Hf O O O Hf Hf Hf O Hf O O O Tl O Tl Tl O Tl", "tags": "001111000001101110010001101001100011101001111100110101001111100011011110122121111112121212212111211222211221211221212212121221111222122211212221111111", "positions_angstrom": [[3.377, 3.662, 5.972], [4.443, 4.417, 6.956], [7.169, 6.569, 9.138], [2.709, 0.141, 12.126], [7.819, 6.904, 12.338], [2.293, 7.384, 11.73], [4.053, 10.207, 8.42], [3.452, 9.07, 7.417], [10.32, 10.194, 5.785], [0.429, 7.787, 7.068], [9.6, 4.135, 7.283], [3.845, 7.12, 11.178], [4.741, 9.946, 9.919], [0.727, 4.237, 5.328], [4.836, 5.767, 13.638], [3.97, 0.244, 11.106], [1.016, 8.262, 11.252], [1.226, 7.245, 8.417], [0.24, 4.218, 8.402], [1.826, 1.321, 15.13], [5.361, 7.169, 6.9], [0.87, 9.965, 8.24], [9.397, 2.346, 5.294], [8.554, 8.023, 11.415], [0.786, 1.403, 9.977], [4.699, 8.564, 6.513], [8.203, 1.793, 10.906], [9.644, 3.925, 5.696], [10.428, 0.563, 8.915], [1.491, 9.78, 11.488], [9.055, 10.391, 9.456], [4.219, 6.012, 6.833], [7.773, 5.666, 7.927], [6.551, 6.678, 5.908], [1.357, 2.45, 11.088], [4.826, 3.384, 10.948], [9.847, 3.769, 9.691], [0.819, 9.331, 6.74], [6.82, 7.676, 16.936], [2.749, 7.837, 8.255], [1.814, 3.294, 6.174], [8.258, 7.573, 9.856], [2.216, 1.676, 12.223], [3.072, 10.049, 13.593], [6.193, 5.007, 13.068], [3.104, 10.821, 15.074], [6.019, 4.172, 6.563], [0.948, 5.666, 8.513], [7.839, 0.228, 10.477], [6.305, 10.492, 9.927], [9.992, 1.498, 7.662], [10.093, 7.998, 11.977], [1.41, 1.772, 5.764], [3.786, 4.154, 10.078], [2.364, 9.515, 6.289], [7.235, 5.285, 6.418], [4.71, 7.015, 12.539], [2.211, 3.632, 10.412], [0.642, 7.886, 9.754], [9.159, 3.151, 11.038], [7.197, 5.452, 11.887], [4.112, 3.984, 8.48], [5.928, 7.349, 8.428], [10.37, 1.303, 6.08], [6.628, 5.665, 10.377], [0.004, 2.88, 11.92], [1.483, 3.366, 7.772], [8.006, 9.559, 11.63], [4.487, 8.398, 10.391], [8.304, 4.273, 11.804], [3.734, 5.794, 10.298], [8.346, 4.826, 5.301], [10.26, 5.134, 16.942], [3.255, 6.252, 20.806], [10.253, 1.0, 20.802], [4.896, 10.129, 18.398], [6.753, 8.779, 20.615], [3.09, 5.022, 16.876], [3.209, 7.491, 17.04], [3.211, 8.95, 18.414], [4.97, 4.872, 18.6], [1.487, 4.875, 18.858], [1.421, 2.365, 18.901], [10.254, 4.778, 22.191], [10.156, 10.382, 16.934], [8.502, 3.484, 22.563], [6.848, 5.188, 16.952], [1.504, 2.114, 21.085], [5.106, 2.39, 18.929], [5.003, 8.736, 22.571], [3.255, 4.776, 22.188], [5.038, 7.624, 18.877], [5.006, 2.113, 21.085], [1.534, 10.133, 18.66], [2.805, 9.997, 16.462], [8.482, 10.143, 18.818], [3.252, 3.525, 20.602], [8.528, 1.072, 17.398], [6.846, 2.415, 16.966], [1.508, 5.924, 22.622], [3.254, 0.998, 20.799], [8.504, 7.37, 21.102], [1.503, 3.484, 22.556], [5.072, 6.486, 15.066], [1.37, 1.092, 17.208], [8.504, 11.18, 22.619], [10.255, 6.254, 20.81], [6.727, 9.001, 18.453], [10.253, 10.033, 22.198], [1.475, 6.268, 17.453], [4.627, 0.846, 15.22], [5.004, 3.482, 22.557], [10.246, 3.529, 20.604], [8.531, 6.319, 17.402], [5.004, 5.923, 22.621], [10.248, 9.012, 18.477], [10.245, 8.78, 20.616], [8.501, 8.737, 22.577], [10.197, 2.377, 16.951], [6.753, 3.527, 20.603], [8.474, 7.625, 18.951], [8.503, 2.117, 21.088], [6.757, 3.796, 18.48], [5.006, 7.365, 21.099], [6.755, 4.776, 22.19], [8.518, 2.375, 18.955], [3.517, 4.889, 13.597], [10.256, 7.594, 17.042], [5.196, 1.216, 17.161], [3.254, 10.032, 22.194], [6.756, 6.252, 20.807], [1.505, 11.179, 22.616], [10.251, 3.73, 18.49], [5.003, 11.179, 22.617], [1.501, 8.737, 22.569], [8.506, 5.925, 22.623], [5.013, 6.309, 17.151], [3.246, 3.69, 18.466], [6.754, 10.031, 22.197], [1.492, 7.622, 18.975], [1.504, 7.366, 21.099], [6.755, 0.999, 20.802], [3.252, 8.777, 20.614], [8.531, 4.906, 18.82], [1.342, 3.617, 14.522], [6.889, 10.401, 16.862], [6.403, 8.913, 14.649], [2.154, 6.844, 14.378], [3.287, 2.132, 17.194], [5.586, 2.338, 12.799]]}, "run_times": ["melt and quench of 2 cells with the learned potential PET-MAD, 64 runs (150 atoms): 1,851 to 4,333 s each on 4 vCPUs (AMD EPYC, Intel Xeon).", "r²SCAN relaxation, 127 runs (150 atoms): 107 to 1,980 s each on 16 vCPUs (AMD EPYC, Intel Xeon).", "HSE06 single point, 4 runs (150 atoms): 478 to 861 s each on 16 vCPUs (AMD EPYC, Intel Xeon)."]}